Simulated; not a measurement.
{"material": "amorphous Nb₆₂Ti₂₃Zr₁₅ oxide", "family": "optical oxide films and glasses", "design": {"base": "Nb", "second": "Zr", "second_percent": 15, "third": "Ti", "third_percent": 23, "fourth": null, "fourth_percent": 0}, "nominal_atomic_percent": {"Nb": 18.73, "O": 69.79, "Ti": 6.95, "Zr": 4.53}, "method": "One cell of this glass, which learned potentials quenched from the melt and DFT then relaxed. One cell's values scatter about the glass's. Springs kept the hot anions from pairing. So fast a quench leaves more disorder than a real glass has, and the composition may really crystallise or unmix. VASP then calculated the cells in r²SCAN+rVV10 at one k-point, without spin. A learned potential proposes how the ions follow a strain or a field, and directions in which it slides are pinned. That can leave one cell's modulus a fifth too high. The moduli are Voigt's averages, an upper bound. Neighbours are counted within 1.32 times the cation's usual distance to its three nearest anions, and their means are over the cations. The mean bond length averages each kind of bond's median. The formation energy is from the elements' crystals and molecules, with no correction. The electrons' responses are plain r²SCAN's. The spectrum is of independent electrons on a finer mesh, with the empty bands raised by HSE06's shift. Tauc's line is fitted where α is 30,000 to 200,000 per cm, and no gap is given where it ends well below the cells' lowest transitions. The index is at 633 nm, from ε∞ in a finite field, with that spectrum's dispersion.", "check_against_measurements": {"summary": "Against measurements on dense films and bulk glasses of oxides and oxynitrides, this method's mean error, and its root-mean-square error in a change, were: density 1% low and 5% (45 cases); Young's modulus 18% low and 21% (29 cases); index 1% high and 3% (34 cases); dielectric constant κ 3% low and 37% (76 cases); Tauc gap 13% low and 23% (31 cases, and 1 with no value). Over amorphous materials of all sorts, they were 1% high and 2% for 50 bond lengths, and 1% high and 13% for 53 coordination numbers. No formation energy or thermal conductivity was compared.", "properties": {"density": {"bar": "met", "least_change_taken_as_resolved": "12%"}, "Young's modulus": {"bar": "missed, with an error in a change of 21% (23% among films), against a bar of 11% and 64% for predicting no change", "least_change_taken_as_resolved": "26%"}, "refractive index": {"bar": "missed, with an error in a change of 4.1% among films, against a bar of 3.5% and 19% for predicting no change", "least_change_taken_as_resolved": "7%"}, "dielectric constant κ": {"bar": "missed, with an error in a change of 37% (45% among films), against a bar of 15% and 90% for predicting no change", "least_change_taken_as_resolved": "57%"}, "Tauc gap": {"bar": "missed, with an error in a change of 23%, against a bar of 9% and 39% for predicting no change", "least_change_taken_as_resolved": "26%"}, "mean bond length": {"bar": "missed, with an error in a change of 2.7% among films, against a bar of 2% and 22% for predicting no change", "least_change_taken_as_resolved": "4%"}, "mean coordination number": {"bar": "missed, with an error in a change of 13% (15% among films), against a bar of 10% and 69% for predicting no change", "least_change_taken_as_resolved": "17%"}}}, "atoms_in_the_cell": {"Nb": 20, "O": 72, "Ti": 7, "Zr": 4}, "density_g_per_cm3": 4.632, "youngs_modulus_gpa": 85.788, "mean_coordination": 5.677, "mean_bond_length_angstrom": 1.981, "formation_energy_ev_per_atom": -3.034, "static_dielectric_constant": 25.37, "refractive_index": 2.268, "tauc_gap_ev": 4.133, "bulk_modulus_gpa": 66.365, "shear_modulus_gpa": 33.392, "electronic_dielectric_constant": 4.874, "hse06_gap_between_levels_at_gamma_ev": 4.216, "failures": [], "structure_from_the_learned_potential": {"cubic_cell_side_angstrom": 10.987, "positions_angstrom": {"Nb": [[5.061, 10.001, 7.043], [7.415, 5.749, 8.114], [4.061, 4.948, 7.033], [3.579, 2.33, 0.026], [10.24, 5.702, 5.628], [2.684, 7.492, 3.191], [10.227, 9.511, 4.816], [8.793, 2.195, 8.207], [8.652, 9.601, 7.767], [4.616, 4.735, 3.51], [4.838, 0.979, 3.21], [8.706, 5.659, 0.12], [1.721, 7.971, 6.623], [8.073, 0.22, 0.175], [0.577, 1.37, 9.894], [1.404, 3.605, 5.213], [1.57, 5.311, 1.179], [6.526, 8.46, 9.984], [10.54, 8.745, 1.351], [8.106, 1.565, 4.522]], "O": [[0.637, 10.935, 4.161], [6.237, 10.297, 10.972], [8.31, 1.904, 6.291], [1.556, 2.61, 3.665], [1.298, 7.236, 1.905], [2.912, 5.485, 2.773], [1.748, 1.304, 0.472], [4.37, 0.687, 6.848], [5.818, 5.632, 7.065], [3.1, 5.499, 8.684], [3.304, 0.391, 4.0], [1.803, 7.986, 8.562], [0.783, 10.065, 1.721], [0.57, 9.81, 6.272], [3.77, 8.829, 2.469], [2.102, 3.764, 7.109], [9.71, 6.826, 1.084], [1.874, 1.478, 6.12], [10.067, 0.511, 10.513], [0.082, 4.6, 2.142], [10.615, 3.724, 5.832], [2.994, 9.505, 6.565], [7.342, 7.695, 8.279], [2.392, 3.716, 0.969], [10.198, 8.477, 3.326], [7.821, 1.492, 9.618], [3.29, 6.317, 0.238], [6.215, 1.368, 4.44], [10.963, 7.485, 5.73], [2.076, 2.952, 9.532], [6.313, 4.878, 4.406], [5.453, 9.191, 5.349], [8.002, 3.825, 8.0], [9.134, 5.824, 4.174], [10.109, 8.385, 8.099], [8.996, 9.755, 1.154], [5.08, 8.185, 0.412], [6.843, 10.373, 7.382], [1.949, 8.461, 4.53], [8.04, 4.868, 1.901], [4.797, 3.717, 10.945], [6.992, 7.634, 3.38], [4.059, 1.34, 9.572], [1.116, 5.371, 4.739], [1.529, 0.49, 8.662], [10.542, 2.689, 8.784], [4.624, 2.971, 2.937], [5.622, 5.639, 2.106], [9.448, 3.883, 0.159], [0.866, 5.538, 10.343], [8.135, 9.559, 9.667], [8.744, 5.923, 6.78], [4.537, 3.331, 7.708], [7.261, 7.19, 0.154], [9.063, 0.021, 4.178], [0.169, 8.313, 10.587], [3.634, 4.315, 5.202], [5.636, 10.29, 2.737], [7.031, 5.085, 9.941], [10.387, 1.866, 1.913], [8.74, 3.015, 3.632], [2.982, 6.696, 6.417], [4.412, 6.977, 4.068], [8.759, 9.077, 5.893], [5.2, 6.866, 9.427], [9.306, 6.18, 9.365], [3.118, 9.64, 10.878], [4.816, 9.155, 8.742], [4.24, 0.94, 1.306], [7.616, 1.23, 1.534], [0.469, 5.855, 7.708], [9.465, 0.224, 7.796]], "Ti": [[4.534, 9.876, 0.919], [9.617, 3.523, 1.965], [5.461, 8.508, 3.7], [10.902, 7.224, 9.147], [1.99, 10.81, 5.463], [1.485, 4.698, 8.747], [7.427, 5.845, 3.337]], "Zr": [[5.307, 5.681, 0.103], [1.026, 1.007, 2.42], [3.027, 1.903, 7.847], [3.398, 7.87, 9.89]]}}, "structure_relaxed_by_dft": {"cubic_cell_side_angstrom": 10.997, "positions_angstrom": {"Nb": [[5.056, 10.012, 7.057], [7.466, 5.751, 8.097], [4.05, 4.981, 7.071], [3.612, 2.311, 0.012], [10.273, 5.719, 5.605], [2.657, 7.452, 3.248], [10.252, 9.523, 4.83], [8.847, 2.197, 8.255], [8.662, 9.613, 7.768], [4.625, 4.756, 3.499], [4.852, 0.998, 3.234], [8.646, 5.657, 0.114], [1.724, 7.994, 6.634], [8.109, 0.2, 0.164], [0.625, 1.352, 9.894], [1.482, 3.681, 5.172], [1.56, 5.289, 1.16], [6.472, 8.482, 9.977], [10.617, 8.71, 1.363], [8.146, 1.595, 4.563]], "O": [[0.655, 10.938, 4.15], [6.251, 10.277, 0.05], [8.367, 1.986, 6.318], [1.57, 2.649, 3.651], [1.254, 7.206, 1.983], [2.903, 5.454, 2.763], [1.797, 1.267, 0.456], [4.393, 0.694, 6.812], [5.826, 5.624, 7.107], [3.053, 5.411, 8.711], [3.29, 0.401, 3.978], [1.792, 7.969, 8.556], [0.806, 10.069, 1.718], [0.568, 9.838, 6.292], [3.75, 8.776, 2.502], [2.083, 3.753, 7.102], [9.666, 6.852, 1.032], [1.902, 1.499, 6.09], [10.094, 0.529, 10.472], [0.042, 4.603, 2.111], [10.677, 3.788, 5.795], [2.993, 9.521, 6.582], [7.301, 7.694, 8.299], [2.373, 3.689, 0.961], [10.216, 8.499, 3.322], [7.826, 1.481, 9.631], [3.197, 6.348, 0.239], [6.26, 1.344, 4.441], [10.976, 7.518, 5.76], [2.106, 2.919, 9.533], [6.328, 4.898, 4.402], [5.431, 9.146, 5.379], [8.064, 3.839, 8.066], [9.161, 5.841, 4.146], [10.117, 8.426, 8.211], [9.086, 9.742, 1.074], [5.033, 8.19, 0.423], [6.841, 10.358, 7.364], [1.944, 8.494, 4.555], [8.03, 4.869, 1.885], [4.762, 3.749, 10.918], [6.982, 7.624, 3.365], [4.098, 1.335, 9.563], [1.146, 5.461, 4.712], [1.557, 0.477, 8.637], [10.61, 2.718, 8.786], [4.62, 2.969, 2.963], [5.584, 5.623, 2.069], [9.414, 3.877, 0.124], [0.821, 5.458, 10.341], [8.077, 9.595, 9.647], [8.76, 5.939, 6.747], [4.537, 3.332, 7.687], [7.216, 7.217, 0.132], [9.098, 0.043, 4.247], [0.362, 8.211, 10.649], [3.619, 4.344, 5.212], [5.603, 10.268, 2.775], [6.984, 5.129, 9.94], [10.457, 1.858, 1.894], [8.761, 3.021, 3.611], [2.98, 6.691, 6.44], [4.402, 6.934, 4.093], [8.784, 9.051, 5.915], [5.069, 6.931, 9.426], [9.287, 6.179, 9.36], [3.118, 9.727, 10.974], [4.781, 9.239, 8.79], [4.298, 0.956, 1.326], [7.67, 1.22, 1.533], [0.436, 5.854, 7.725], [9.468, 0.237, 7.764]], "Ti": [[4.579, 9.879, 0.997], [9.617, 3.486, 1.919], [5.447, 8.485, 3.724], [10.907, 7.187, 9.184], [1.995, 10.828, 5.465], [1.419, 4.626, 8.735], [7.456, 5.848, 3.339]], "Zr": [[5.233, 5.725, 0.055], [1.092, 1.005, 2.418], [3.052, 1.904, 7.829], [3.304, 7.99, 9.971]]}}, "run_times": ["melt and quench on the learned potential PET-MAD-S 1.6, 6 runs (96 to 103 atoms): 3,389 to 4,074 s each on 4 vCPUs (Intel Xeon).", "r²SCAN+rVV10 relaxation in VASP, 6 runs (96 to 103 atoms): 526 to 2,192 s each on 16 vCPUs (AMD EPYC, Intel Xeon).", "r²SCAN response to a field in VASP, 4 runs (99 to 103 atoms): 1,895 to 3,847 s each on 16 vCPUs (AMD EPYC, Intel Xeon).", "r²SCAN+rVV10 force constants in VASP, 4 runs (99 to 103 atoms): 684 to 1,448 s each on 16 vCPUs (AMD EPYC, Intel Xeon).", "r²SCAN+rVV10 elastic constants in VASP, 6 runs (96 to 103 atoms): 783 to 1,351 s each on 16 vCPUs (AMD EPYC, Intel Xeon).", "HSE06 levels in VASP, 4 runs (99 to 103 atoms): 245 to 309 s each on 16 vCPUs (AMD EPYC, Intel Xeon).", "r²SCAN optical spectrum in VASP, 4 runs (99 to 103 atoms): 691 to 1,161 s each on 16 vCPUs (AMD EPYC, Intel Xeon)."]}